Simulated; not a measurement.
{"formula": "Cd2B2O5", "space_group": "P-1", "property": "effective masses", "method": {"name": "r²SCAN without spin–orbit coupling or phonons, as the bare bands' conductivity masses, averaged over each edge's carriers at 300 K", "program": "The DFT code and BoltzTraP2 26.3.1", "known_error": "We have no test on bands as narrow as its holes', whose masses depend strongly on the functional, and whose real carriers often hop as small polarons, while in our tests the electrons' masses of 12 semiconductors were 8% off HSE06's."}, "notes": ["A carrier's mass is the harmonic mean over directions.", "The distance to the next band is the least at one k-point, among the states within 0.1 eV of the edge.", "Coordinates of k are in the reciprocal axes of the conventional cell.", "The remaining notes are on the crystal's structure and ground state.", "The gap in r²SCAN is typically 20 to 30% too narrow, by our tests."], "structure": {"cell": {"a": 3.45, "b": 6.372, "c": 9.965, "alpha": 105.72, "beta": 90.78, "gamma": 91.82}, "sites": [["Cd", "2i", 0.2257, 0.3473, 0.0924], ["Cd", "2i", 0.2495, 0.7764, 0.6255], ["B", "2i", 0.3227, 0.8745, 0.1813], ["B", "2i", 0.3284, 0.3274, 0.656], ["O", "2i", 0.2007, 0.0802, 0.1981], ["O", "2i", 0.2569, 0.2922, 0.5177], ["O", "2i", 0.2713, 0.705, 0.0645], ["O", "2i", 0.2737, 0.524, 0.7495], ["O", "2i", 0.4767, 0.1527, 0.6999]], "relaxed_in": "r²SCAN", "starting_structure": "a measured one from the Crystallography Open Database"}, "values": {"electron_mass_mₑ": 0.44, "electron_masses_by_direction_mₑ": {"at 14° from the normal to the bc plane": 0.42, "at 15° from the normal to the ab plane": 0.44, "at 3° from b": 0.48}, "electron_density_of_states_mass_mₑ": 0.44, "effective_density_of_conduction_states_at_300_K_per_cm3": 7.3e+18, "conduction_bottom_at": "Γ", "distance_to_the_next_conduction_band_eV": 1.77, "hole_mass_mₑ": 5.0, "hole_masses_by_direction_mₑ": {"at 14° from [111]": 2.7, "at 15° from [1−11]": 4.9, "at 19° from a": 41}, "hole_density_of_states_mass_mₑ": 10, "effective_density_of_valence_states_at_300_K_per_cm3": 8.3e+20, "valence_top_at": "near k = (0.33, 0, −0.33)", "distance_to_the_next_valence_band_eV": 0.02}, "ground_state": {"method": "r²SCAN", "program": "dft", "energy_above_hull_meV_per_atom": 0, "magnetic_order": "none"}, "run_times": {"this_property": ["r²SCAN single point with band energies, 5 runs (18 atoms, 48 k-points): from 12 s (bands at 146 k-points) to 17 s (bands at 307 k-points) on 16 vCPUs (AMD EPYC), summing to 68 s.", "r²SCAN single point with band energies (18 atoms, 48 k-points, bands at 1 k-point): 11 s on 4 vCPUs (AMD EPYC).", "BoltzTraP2, band interpolation and Boltzmann transport (18 atoms, 6 bands, 676 irreducible k-points): 15 s on 4 vCPUs (Intel Xeon).", "Together these used 20 vCPU-minutes."]}}